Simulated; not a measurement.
{"property": "the formation energy of a kink in a step, from a kinked vicinal face", "crystal": "fcc Cu", "terrace": "(111)", "step": "the A step (close-packed, with a square microfacet)", "kinked_faces": "(659)", "series": ["Kinks in the A step (close-packed, with a square microfacet) on Cu(111), by the kinks' spacing", "Kinks every 3.5 periods in the A step (close-packed, with a square microfacet) between the (111) terraces of fcc crystals, by the crystal"], "method": "Plane-wave PAW DFT in VASP 6.6.1, in r²SCAN+rVV10, PBEsol, RPBE and LDA, with the dataset Cu (made for PBE), a cutoff of 400 eV and 0.3 eV of first-order Methfessel–Paxton smearing, from which the energies are extrapolated to none. In rVV10, b is 11.95. PBEsol relaxed the atoms, keeping their symmetry, until no force passed 0.009 eV/Å, with rough real-space projectors and at least 12 k-points in the whole zone. Each method's energy is a single point on that structure, stretched to the method's own bulk lattice, on at least 95 k-points in PBEsol and as dense a mesh in the others. Each slab's energy includes a small correction for the truncation of its Ewald sum. The runs have no spin. There is no spin–orbit, zero-point or thermal term. No reconstruction was tried, though some real faces and edges have one.", "definitions": "At a kink a step moves sideways by one row of atoms. Its energy is that of a vicinal face with regularly kinked steps, less that of its terraces, from flat slabs, and less that of the same length of straight step, from a vicinal face with nearly the same terraces' width and thickness. It includes the kinks' interaction at this spacing. The distance between thermal kinks is an estimate for independent single kinks with no vibrational entropy: a × (1 + exp(ε/kT)/2), where a is the spacing of the edge's atoms and ε is the kink's energy. Each slab was cut from the bulk crystal with a centre of inversion, so that its two faces are alike, and no atom is held. Lengths are in Å, and atoms are listed from the outermost in. Neighbours are those within 3.03 Å as cut. An atom's move and the mean change in its distances to them are from the slab as cut. Its d centre is the mean energy of its filled d states, relative to the Fermi level.", "kink_energy_meV": {"r²SCAN+rVV10": 138, "PBEsol": 140, "RPBE": 113, "LDA": 153}, "changes_in_PBEsol's_kink_energy_in_numerical_checks": {"slabs about 12.5 Å thick in place of 18": "-2 meV (2%)", "a k-mesh about 1.25 times as coarse each way": "+14 meV (10%)"}, "mean_distance_between_thermal_kinks_nm": {"25 °C": {"r²SCAN+rVV10": 27.0, "PBEsol": 30.0, "RPBE": 10.0, "LDA": 49.0}, "200 °C": {"r²SCAN+rVV10": 3.9, "PBEsol": 4.2, "RPBE": 2.3, "LDA": 5.7}, "400 °C": {"r²SCAN+rVV10": 1.6, "PBEsol": 1.7, "RPBE": 1.1, "LDA": 2.0}}, "straight_step's_energy_at_this_thickness_meV_per_period": {"r²SCAN+rVV10": 331, "PBEsol": 317, "RPBE": 236, "LDA": 338}, "in_PBEsol": {"kinked_slabs": [{"kinks'_spacing_ang": 8.8, "terraces'_mean_width_ang": 8.3, "missing_neighbours_per_kink_beyond_the_straight_step's": 1.0, "fall_in_the_kink's_energy_by_relaxation_meV": 15, "face": "(659)", "atoms": {"Cu": 116}, "thickness_in_the_terrace's_layers": 8.7, "cell_ang": [[9.1, 0.0, 0.0], [0.7, 8.342, 0.0], [0.0, 0.0, 29.2]], "upper_face's_atoms_that_lack_neighbours": ["Cu at 1.95 0.33 23.06; 6 neighbours; moved by +0.02 -0.08 -0.16; bonds -2.9%; d centre -2.34 eV", "Cu at 5.07 8.10 22.93; 7 neighbours; moved by -0.01 -0.07 -0.14; bonds -2.2%; d centre -2.43 eV", "Cu at 7.50 7.52 22.79; 7 neighbours; moved by -0.02 -0.06 -0.12; bonds -1.9%; d centre -2.42 eV", "Cu at 0.87 6.97 22.68; 8 neighbours; moved by -0.01 -0.02 -0.08; bonds -1.1%; d centre -2.51 eV", "Cu at 3.32 6.37 22.57; 9 neighbours; moved by -0.01 -0.03 -0.04; bonds -0.8%; d centre -2.61 eV", "Cu at 5.77 5.79 22.42; 9 neighbours; moved by +0.00 -0.02 -0.04; bonds -0.8%; d centre -2.61 eV", "Cu at 8.23 5.22 22.28; 9 neighbours; moved by +0.01 -0.01 -0.03; bonds -0.7%; d centre -2.60 eV", "Cu at 1.58 4.65 22.14; 9 neighbours; moved by +0.00 +0.00 -0.03; bonds -0.7%; d centre -2.60 eV", "Cu at 4.03 4.07 21.99; 9 neighbours; moved by +0.00 +0.01 -0.02; bonds -0.7%; d centre -2.59 eV", "Cu at 6.48 3.49 21.85; 9 neighbours; moved by +0.01 +0.02 -0.02; bonds -0.7%; d centre -2.59 eV", "Cu at 8.93 2.90 21.72; 9 neighbours; moved by +0.01 +0.02 +0.01; bonds -0.5%; d centre -2.57 eV", "Cu at 2.28 2.31 21.60; 10 neighbours; moved by +0.00 +0.02 +0.04; bonds -0.1%; d centre -2.68 eV", "Cu at 4.73 1.73 21.47; 10 neighbours; moved by +0.00 +0.03 +0.06; bonds +0.1%; d centre -2.66 eV", "Cu at 7.16 1.15 21.32; 10 neighbours; moved by -0.01 +0.03 +0.05; bonds +0.0%; d centre -2.67 eV", "Cu at 0.48 0.57 21.15; 11 neighbours; moved by -0.04 +0.04 +0.03; bonds -0.2%; d centre -2.82 eV"]}], "straight_slab": {"terraces'_width_ang": 8.0, "face": "(335)", "atoms": {"Cu": 32}, "thickness_in_the_terrace's_layers": 8.7, "cell_ang": [[2.524, 0.0, 0.0], [1.262, 8.276, 0.0], [0.0, 0.0, 28.9]], "upper_face's_atoms_that_lack_neighbours": ["Cu at 1.89 7.92 22.77; 7 neighbours; moved by +0.00 -0.06 -0.12; bonds -1.9%; d centre -2.42 eV", "Cu at 3.16 5.85 22.31; 9 neighbours; moved by +0.00 -0.02 -0.04; bonds -0.8%; d centre -2.61 eV", "Cu at 1.89 3.77 21.79; 9 neighbours; moved by +0.00 +0.01 -0.01; bonds -0.8%; d centre -2.59 eV", "Cu at 0.63 1.66 21.31; 10 neighbours; moved by +0.00 +0.03 +0.06; bonds +0.1%; d centre -2.67 eV"]}}, "bulk_lattices_ang": {"r²SCAN+rVV10": {"a": 3.571}, "PBEsol": {"a": 3.57}, "RPBE": {"a": 3.677}, "LDA": {"a": 3.528}}, "run_times": ["r²SCAN+rVV10 fit of a bulk lattice, in VASP (1 atoms): 269 s on 16 vCPUs (AMD EPYC).", "PBEsol fit of a bulk lattice, in VASP (1 atoms): 50 s on 16 vCPUs (AMD EPYC).", "RPBE fit of a bulk lattice, in VASP (1 atoms): 55 s on 16 vCPUs (AMD EPYC).", "LDA fit of a bulk lattice, in VASP (1 atoms): 34 s on 16 vCPUs (AMD EPYC).", "PBEsol relaxation of a slab, in VASP, 3 runs (32 to 116 atoms): 290 to 3,113 s each on 32 vCPUs (AMD EPYC, Intel Xeon).", "r²SCAN+rVV10 single point of a slab, in VASP, 2 runs (32 to 116 atoms): 3,211 to 23,710 s each on 32 vCPUs (AMD EPYC).", "PBEsol relaxation of a slab, in VASP, 11 runs (4 to 22 atoms): 52 to 873 s each on 16 vCPUs (AMD EPYC, Intel Xeon).", "r²SCAN+rVV10 single point of a slab, in VASP, 10 runs (4 to 13 atoms): 138 to 661 s each on 16 vCPUs (AMD EPYC, Intel Xeon).", "PBEsol single point of a slab, in VASP, 5 runs (32 to 116 atoms): 774 to 14,402 s each on 32 vCPUs (AMD EPYC, Intel Xeon).", "PBEsol single point of a slab, in VASP, 11 runs (4 to 22 atoms): 44 to 1,165 s each on 16 vCPUs (AMD EPYC, Intel Xeon).", "RPBE single point of a slab, in VASP, 2 runs (32 to 116 atoms): 946 to 23,328 s each on 32 vCPUs (AMD EPYC).", "RPBE single point of a slab, in VASP, 10 runs (4 to 13 atoms): 45 to 413 s each on 16 vCPUs (AMD EPYC, Intel Xeon).", "LDA single point of a slab, in VASP, 2 runs (32 to 116 atoms): 1,561 to 17,063 s each on 32 vCPUs (AMD EPYC).", "LDA single point of a slab, in VASP, 10 runs (4 to 13 atoms): 38 to 323 s each on 16 vCPUs (AMD EPYC, Intel Xeon)."]}